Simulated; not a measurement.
{"step": "Ru(cyclo[C(CH(CH2)(CH3))CHCHC(CH3)CHCH])* → Ru* + cyclo[C(CH(CH2)(CH3))CHCHC(CH3)CHCH]*", "face": "Ru(10-15)", "about": "Part of a network of reactions for the thermal atomic layer deposition of Ru on itself. The slab was cut from the crystal at rev-vdW-DF2's lattice (a = 2.711, c = 4.276 Å), and is 7.2 Å thick, with its lowest 50% of atoms held. It has narrow (0001) terraces, between steps of both close-packed sorts. In rev-vdW-DF2's tests of this slab with Cl, CO and an adatom, a finer k-mesh than the energies' moved an energy of adsorption by up to 0.01 eV (0.6%), a wider cell (where the site was the same) by 0.01 eV (0.6%), and more held layers by 0.13 eV (7.0%), where the percentages are of those energies' mean size.", "method": "Plane-wave PAW DFT in our DFT code. rev-vdW-DF2 made the structures and vibrations, from starts that learned potentials proposed, and r²SCAN+rVV10, optB88-vdW and RPBE are single points on those structures. optB88-vdW is close kin to rev-vdW-DF2, so their agreement shows little, and RPBE has no dispersion, so it binds large fragments too weakly. A star marks what is adsorbed. Each fragment is alone in its cell on a clean face, where a film that grows is crowded and rough. Energies are electronic, with no zero-point energy unless they say so. The slab is Ru100, with its lowest 50 atoms held, in a cell of 1.69 nm² by 25 Å, with a dipole correction. Its k-mesh is 2×2 shifted for structures and 2×2 shifted for energies, which are extrapolated from a Gaussian smearing of 0.2 eV. Each energy had a search for lower electronic states. rev-vdW-DF2's also tested for a magnet, and the other methods have spin only where it found one. Wavenumbers are with the slab held still, so by the reduced mass the stretch of a bond to one of its atoms is too low, by up to about half where that atom is much the lighter. Reactants and products are each at their lowest found, and apart, from runs that aren't among those timed here. Atoms count as bonded within 1.22 times the sum of their covalent radii plus 0.1 Å, and hollows of different stacking aren't told apart.", "search": "The learned potential PET-MAD began 32 scans, and refined the lowest, which it also tried at 24 other places. Another learned potential climbed from 32 copies of the lowest tops. A second search began from a low pose of Ru(cyclo[C(CH(CH2)(CH3))CHCHC(CH3)CHCH])* that DFT had relaxed. DFT tried 4 of the lowest paths, and a lower one may exist. Moves between sites and conformers are taken to be faster than the step. One calculator jumped between all these structures, which is the likely cause of any warning on its trajectory's energy.", "known_errors": ["Against 15 barriers of small molecules on Ru, Rh, Ir and NiAl, derived from measurements (three are those of functionals that match molecular beams, one of them RPBE), the mean absolute error was 0.41 eV (46% of the mean size) in rev-vdW-DF2, 0.50 (55%) in r²SCAN+rVV10, 0.35 (39%) in optB88-vdW and 0.16 (18%) in RPBE. On average rev-vdW-DF2 put the 7 from the gas 0.56 eV (77%) too low, the 5 splittings on the surface 0.29 eV (31%) too low and the 3 recombinations 0.28 eV (22%) too high. In rev-vdW-DF2, 29 differences between them of over 0.2 eV (0.87 on average) were 58% off, and 86% had the right sign. So rev-vdW-DF2 missed our pass mark (0.2 eV and 25%, with differences under 50% off and 85% right in sign). RPBE met it. Trends between faces are barely tested. No measured case had a halogen, a precursor or a large ligand, or was on Mo or a silicide.", "In all 26 whole reactions that were checked against tabulated enthalpies (of metal halides, carbonyls and RuO₄), all four methods put the way from the gaseous precursor to the film too far uphill, by a mean 1.6 to 1.9 eV a molecule (47% to 57% of the mean size). Their spread doesn't show this error, and how it's shared among the steps is unknown.", "A random 162 steps were searched again on PET-MAD alone, about three times as hard and from another seed. In rev-vdW-DF2 its top was over 0.1 eV lower (about 14% of a typical barrier) in 24, and that much higher in 11. Only 10 of the lower ones were converged saddles that lead to the products, and those were at most 0.5 eV lower.", "As a test of the program alone, VASP made r²SCAN+rVV10 single points on the same structures for 1099 steps of smaller fragments without spin. Its barriers differed from our DFT code's by a mean 0.004 eV (0.6% of their mean size), and by at most 0.03."], "outcome": "The top is a saddle that was converged on DFT's forces, with a negative curvature along its mode. DFT relaxations from its two sides gave the structures before and after it. Those could stop at 0.05 eV/Å, so either may be a shelf and no true minimum.", "top_above_the_reactants_eV": {"r²SCAN+rVV10": 1.01, "optB88-vdW": 1.02, "RPBE": 1.14}, "reaction_energy_eV": {"rev-vdW-DF2": 0.18, "r²SCAN+rVV10": 0.2, "optB88-vdW": 0.18, "RPBE": 0.03, "range": "0.17 eV, 115% of their mean size (0.02 eV without RPBE)", "signs": "too near zero to tell"}, "rates": {"about": "By transition-state theory, at kT/h over the highest in free energy of the top and the two sides, with no tunnelling, diffusion or count of equivalent paths. Where two fragments meet, a constant is per site, and is to be multiplied by both coverages. The adsorbate's atoms vibrate harmonically on a rigid slab, with imaginary modes and those under 50 cm⁻¹ raised to that, which understates the entropy of what is loosely bound.", "°C": [200, 300, 400], "forward": {"rev-vdW-DF2_zero_point_change_to_the_top_eV": -0.1, "rev-vdW-DF2_prefactor_over_the_top_at_300_°C_per_s": "1.6e+13", "log10_rate_constant_per_s": {"rev-vdW-DF2": [4.2, 5.9, 7.0], "r²SCAN+rVV10": [3.5, 5.2, 6.5], "optB88-vdW": [3.3, 5.1, 6.3], "RPBE": [2.0, 4.0, 5.4], "range": [2.2, 1.9, 1.6], "range_without_RPBE": [0.9, 0.8, 0.7]}}, "backward": {"rev-vdW-DF2_zero_point_change_to_the_top_eV": -0.11, "rev-vdW-DF2_prefactor_over_the_top_at_300_°C_per_s": "5.6e+12", "log10_rate_constant_per_s": {"rev-vdW-DF2": [5.8, 7.1, 8.0], "r²SCAN+rVV10": [5.4, 6.7, 7.6], "optB88-vdW": [4.9, 6.3, 7.3], "RPBE": [2.1, 4.0, 5.3], "range": [3.7, 3.1, 2.7], "range_without_RPBE": [0.9, 0.8, 0.7]}}}, "in_rev-vdW-DF2": {"apart": {"Ru(cyclo[C(CH(CH2)(CH3))CHCHC(CH3)CHCH])*": "Ru to 5 Ru; C to 1 Ru (×5)", "Ru*": "Ru to 5 Ru", "cyclo[C(CH(CH2)(CH3))CHCHC(CH3)CHCH]*": "C to 1 Ru (×7)"}, "along_the_path": {"before": {"eV_against_the_top_on_the_structures_mesh": -0.3, "parting_Ru1–C2_Å": 2.28, "bonded": "Ru to 5 Ru; C to 1 Ru (×6)"}, "top": {"eV_against_the_top_on_the_structures_mesh": 0.0, "parting_Ru1–C2_Å": 3.01, "bonded": "Ru to 5 Ru; C to 2 Ru; C to 1 Ru (×5)"}, "after": {"eV_against_the_top_on_the_structures_mesh": -0.12, "parting_Ru1–C2_Å": 3.32, "bonded": "Ru to 5 Ru; C to 2 Ru; H to 1 Ru; C to 1 Ru (×5)"}}, "at_the_top": {"bonds_to_the_slab_Å": {"Ru1–Ru(s)": [2.51, 2.51, 2.51, 2.52, 2.75], "C2–Ru(s)": [2.29, 2.38], "C11–Ru(s)": [2.19], "C12–Ru(s)": [2.26], "C14–Ru(s)": [2.21], "C16–Ru(s)": [2.15], "C23–Ru(s)": [2.33]}, "own_bonds_Å": {"Ru1–H3": 2.01, "C2–H3": 1.15, "C2–C5": 1.53, "C5–C7": 1.54, "C5–C11": 1.51, "C11–C12": 1.43, "C12–C14": 1.44, "C14–C16": 1.44, "C16–C17": 1.5, "C16–C21": 1.45, "C11–C23": 1.47, "C21–C23": 1.43}, "bader_charge_e": -0.65, "bader_charges_e": {"Ru1": -0.06, "C2": -0.3, "C5": 0.09, "C7": 0.02, "C11": -0.09, "C12": -0.1, "C14": -0.1, "C16": -0.09, "C17": -0.0, "C21": -0.1, "C23": -0.11}, "work_function_eV": {"clean": 4.87, "with_it": 4.11}, "d_band_centre_of_the_bonded_atoms_when_clean_eV": -1.43, "largest_move_of_a_slab_atom_Å": 0.18, "wavenumbers_cm-1": "254i 48 55 90 126 138 145 179 184 199 206 226 235 246 259 304 332 365 396 401 478 529 557 576 635 683 733 749 760 839 847 878 929 934 946 967 984 1027 1053 1058 1101 1113 1153 1178 1215 1256 1264 1285 1323 1340 1342 1350 1378 1390 1428 1435 1438 1449 1462 2327 2665 2880 2890 2919 2927 2993 2998 2998 3007 3030 3042 3065", "structure_Å": "Ru1 0.00 0.00 0.59; C2 -2.06 -2.00 1.49; H3 -1.16 -1.29 1.60; H4 -1.56 -2.93 1.81; C5 -3.10 -1.54 2.53; H6 -3.77 -2.40 2.72; C7 -2.44 -1.16 3.87; H8 -1.87 -2.00 4.28; H9 -3.20 -0.86 4.61; H10 -1.75 -0.31 3.73; C11 -3.96 -0.43 1.98; C12 -5.38 -0.49 2.13; H13 -5.83 -1.41 2.51; C14 -6.19 0.70 2.12; H15 -7.23 0.63 2.45; C16 -5.58 2.00 2.04; C17 -6.27 3.22 2.58; H18 -7.34 3.02 2.76; H19 -6.17 4.11 1.91; H20 -5.83 3.55 3.54; C21 -4.17 2.05 1.69; H22 -3.66 3.02 1.72; C23 -3.37 0.87 1.64; H24 -2.29 1.00 1.75; Ru(s) 0.48 -1.34 -1.48; Ru(s) -0.88 1.13 -1.47; Ru(s) -2.15 -1.20 -0.65; Ru(s) 2.39 -0.23 -0.13; Ru(s) 1.09 2.14 -0.13; Ru(s) -3.34 -3.36 0.01; Ru(s) -4.76 -1.04 0.03; Ru(s) -6.12 1.43 0.03; Ru(s) -3.52 1.23 -0.66"}}, "notes": ["Whatever has over nine atoms other than H is in a wider cell than the rest. Each energy is taken against its own cell's clean slab."], "run_times": ["a search for a fragment's poses with the learned potential PET-MAD (124 atoms): 1,429 s on 16 vCPUs (AMD EPYC).", "a search for a step's saddles with the learned potential PET-MAD, 2 runs (124 atoms): 2,914 to 5,001 s each on 16 vCPUs (Intel Xeon).", "rev-vdW-DF2 search for a saddle and its ends in our DFT code, with the learned potential PET-MAD choosing the steps, 3 runs (124 atoms): 3,018 to 5,655 s each on 16 vCPUs (AMD EPYC, Intel Xeon).", "rev-vdW-DF2 relaxation of a slab in our DFT code (100 atoms): 60 s on 16 vCPUs (AMD EPYC).", "rev-vdW-DF2 single point on a slab in our DFT code, with a search for lower electronic states, 3 runs (100 to 124 atoms): 44 to 867 s each on 16 vCPUs (AMD EPYC, Intel Xeon).", "r²SCAN+rVV10 single point on a slab in our DFT code, with a search for lower electronic states, 2 runs (100 to 124 atoms): 226 to 1,139 s each on 16 vCPUs (AMD EPYC, Intel Xeon).", "optB88-vdW single point on a slab in our DFT code, with a search for lower electronic states, 2 runs (100 to 124 atoms): 54 to 86 s each on 16 vCPUs (AMD EPYC).", "RPBE single point on a slab in our DFT code, with a search for lower electronic states, 2 runs (100 to 124 atoms): 59 to 88 s each on 16 vCPUs (AMD EPYC, Intel Xeon).", "searches for saddles and their ends with a learned potential, and not DFT (124 atoms): 13 s on one shared H100.", "rev-vdW-DF2 force constants of an adsorbate by finite differences in our DFT code, 4 runs (124 atoms): 1,351 to 4,073 s each on 16 vCPUs (AMD EPYC, Intel Xeon)."]}